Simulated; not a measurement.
{"film": "amorphous In–Ga–Zn oxide (In:Ga:Zn = 1:1:2)", "defect": "one Cl in place of an O", "series": "Cl atoms in place of O in amorphous In–Ga–Zn oxide (In:Ga:Zn = 1:1:2), from site to site", "method": "Plane-wave PAW DFT in our DFT code, at the one k-point (¼, ¼, ¼) and at the film's own fixed lattice. r²SCAN found the structures, with the middle of a smooth cutoff at 330 eV in the searches and then at 540 eV. HSE06, DD-PBE0 and HISS are single points at those structures, at 510 eV. DD-PBE0 has 1/ε∞ = 0.28 of exact exchange, by the film's calculated ε∞, and HISS is a double range-separated hybrid. An even number of electrons was relaxed without spin, and then tested for a lower magnetic state in r²SCAN, but not in the hybrids. \"HSE06, relaxed\" is no single point, but has each structure converged again in HSE06. At each charge DFT relaxed starting structures about the site. Where a first round of those gave a form of the wanted sort, with an even number of electrons, a learned potential proposed more. The lowest form of that sort was taken, which needn't be the lowest in the cell. Where hops were searched, it then settled, step by step, into any lower minimum that it reaches with its charge kept, either over less than 0.2 eV or, if that minimum is no hop away, by a way no higher than its lowest hop. The film wasn't annealed about it. At +1 it's the ion Cl⁻ at the chosen O's site, or within 2.5 Å of it. At −1, r²SCAN searched for a form that traps two further electrons on metals, of which one lies within 4.2 Å of that site or of the ion. Where there is none, or the level (+1/−1) lies over the conduction edge, it's a shallow donor as far as this search shows, and any such trap is at most metastable. Its starts had the ion at or beside its site, so that form and level are for an ion that has had no time to diffuse away. Parting into a neutral vacancy and a distant ion is often lower, and is estimated apart, where both were calculated. That adds the vacancy's formation energy to that of the added ion that is its cell's lowest in r²SCAN, with no interaction or barrier. Charge 0 wasn't searched, since all three traps of one electron that we tested gave it to the band in a larger cell. A formation energy has the Fermi level at the same method's conduction edge, counts Cl from ½Cl₂ and O from ½O₂ at rest, and has Kumagai and Oba's correction for a charge's images. A level (q/q′) is the Fermi level at which those charges' lowest forms tie. Unless they say otherwise, levels are counted from the same method's conduction edge in the perfect cell, with its atoms at rest, so a positive one is in the band. The valence edge is that cell's highest filled level, and a level under it means that the holes would rather be in the band. Two charges' forms may lie at different places, and what is calculated from both then includes the energy of that move. The edges are from a 2×2×2 mesh through Γ. Electrons that spread over more than a quarter of the atoms are the band's, and give no value. Atoms' charges and spins, lengths and harmonic wavenumbers are r²SCAN's, the last with all but the defect's own atoms held. A free energy adds the ideal gases, those atoms' modes and an O₂'s spin states, less the chosen O's three modes for each O of the film that those atoms include or replace, and no other change in the film's vibrations or edges. To see whether the glass itself had relaxed, each of r²SCAN's forms was undone and relaxed, which can miss a gain. A form one hop away wasn't, and may include one. It's the end of a hop that was recorded, and others may end lower. In, Ga and Zn count as bonded to O, F or N within 2.65, 2.35 and 2.5 Å, and to Cl within 0.35 more. Two anions are bonded within 2.1 Å, or 2.3 with Cl. A metal's count of O leaves out an added O₂. Its bond to O is broken or made if it passes that length by 0.15 Å on both sides. Coordinates are in Å from the middle of the defect's anions, or from the O that has most of a lone hole, as are a form's distances to the chosen site and to other forms. The film's change leaves out any atom that is added or taken out, with its bonds.", "film's_making": "The film is modelled by 8 cubic, periodic and stoichiometric cells of 162 atoms, with no surface and no hydrogen of their own. A learned potential cooled each from a melt, at 30 K/ps from 1,900 to 700 K, at no pressure. Most compositions were cooled more slowly, but those like this one then tend to crystallise. r²SCAN relaxed the cells to zero pressure, though a cube keeps a shear stress of about 1 GPa, and aged them: it put a vacancy (neutral, and +2) or a proton at each O, or a hydride beside each metal atom, relaxed, undid that and relaxed again, and kept any form that was over 0.04 eV lower with no O–O or metal–metal bond. A wider search can still find lower ones. A sputtered or ALD film isn't made so, and its structure may differ.", "known_errors": "At 30 sites of ten such defects in three compositions, r²SCAN's search was repeated with up to twice the starts and other random shakes. Of their 55 forms, 51 kept their energy within 0.05 eV. The other four differed by 0.3 to 0.5 eV (20 to 35% of r²SCAN's mean gap), two each way, so a search can miss a lower form. The two that fell were among the five traps beside F or Cl, so the level (+1/−1) may well be too high, there by 0.15 eV. In cells four times as large, relaxed again in r²SCAN at the lower cutoff and with no new search, 55 formation energies moved by 0.13 eV, and 39 levels by 0.12 (root mean squares; both about 9% of that gap). Those of charged added O, of two holes and of two trapped electrons moved by up to 0.5. At the same structures, 16 r²SCAN levels differed in VASP by 0.04 eV, and 47 formation energies by 0.08 (root mean squares; 3 and 6% of that gap). At 15 sites this defect's formation energy at +1 was higher there, by 0.13 eV (9%) on average, for a reason that we haven't traced. From each method's conduction edge, 27 two-electron levels of added O, and of N, F or Cl in an O's place, lay on average 0.60 eV higher in r²SCAN than in the RPA with G₀W₀'s edge, and 0.42 higher in HSE06 (20 and 14% of G₀W₀'s gap). DD-PBE0's and HISS's differed from the RPA's by 2 and 4% of it (root mean squares).", "lab_check": "No energy or level of this defect in an amorphous film was compared with a measurement, so those and their trends with composition are unchecked. In crystals, the enthalpies of making ZnCl₂, GaCl₃ and InCl₃ from their metals' oxides and Cl₂, with O₂ given off, were compared with measured ones, at 298 K and with r²SCAN's harmonic modes. HSE06's were 0.06 eV off for each Cl (a root mean square; 25% of these small enthalpies), within our bar of 0.2 eV, r²SCAN's 28%, DD-PBE0's 24% and HISS's 9%. HSE06's changes between metals were off by 12% of the measured changes, within our bar of 50%. None has dispersion, which would lower these open crystals, so errors may cancel there. HSE06's gap of amorphous InGaZnO₄ is 21% under measured ones, and DD-PBE0's and HISS's are 8 to 9% over.", "cell": {"atoms": "In18 Ga18 Zn36 O90", "side_Å": 12.91, "film's_density_g/cm³": 5.67}, "site": "cell 7, site 108 (GaZn3), an O that was chosen at random, apart from its cell's others", "that_O_in_the_perfect_film": {"its_metals_(and_how_many_O_each_has)": "Ga at 1.88 Å (4 O), Zn at 2.02 Å (4 O), Zn at 2.07 Å (4 O), Zn at 2.08 Å (5 O)", "Bader_charge_e": -1.31, "electron's_potential_energy_over_the_mean_at_O_eV": -0.74, "atoms_within_3.5_Å_of_it_xyz": "O 0.00 0.00 0.00; Ga -0.06 -1.12 -1.50; Zn 1.75 0.08 1.01; Zn -0.05 2.01 -0.52; Zn -1.53 0.56 1.30; O -0.66 2.52 1.29; O -0.71 -0.18 -2.98; O -1.19 -2.53 -1.36; O -1.61 2.17 -1.57; O 1.57 -1.89 -2.00; O 1.48 -1.24 2.55; O 3.25 -0.14 -0.07; O -1.08 -0.44 3.06; O 1.61 2.77 -0.99; Zn -2.38 -2.41 0.24; O 1.78 1.59 2.45; Ga -2.26 0.75 -2.50; Ga -0.14 -2.13 2.73; O -3.06 -1.00 1.38"}, "cell's_gap_eV": {"r²SCAN": 1.4, "HSE06": 2.58, "DD-PBE0": 3.57, "HISS": 3.47, "HSE06, relaxed": 2.64}, "calculated_static_permittivity_in_the_correction": 11.5, "charges": [{"charge": "+1", "starting_structures": "35", "it_is": "a chloride ion", "its_anions": [{"atom": "Cl", "its_metals_(and_how_many_O_each_has)": "Ga at 2.28 Å (3 O), Zn at 2.48 Å (3 O), Zn at 2.50 Å (4 O)", "Bader_charge_e": -0.65}], "from_the_chosen_site_Å": 0.19, "film's_change": {"furthest_move": "Ga by 1.72 Å", "move_over_0.5_Å": "2 Ga, 4 Zn, 1 In and 2 O", "bonds_broken": "2 In–O, 2 Ga–O and 3 Zn–O", "bonds_made": "1 In–O, 3 Ga–O and 5 Zn–O"}, "atoms_within_3.5_Å_xyz": "Cl 0.00 0.00 0.00; Ga -0.23 -1.18 -1.93; Zn -0.19 2.41 -0.55; Zn -1.52 1.01 1.70; Zn 2.32 0.15 1.72; O 3.13 0.01 -0.03; O 1.44 -1.43 2.39; O -0.74 2.79 1.25; O -1.31 -2.54 -1.48; O 1.47 -1.75 -2.29; O -1.62 2.28 -1.77; Zn -2.34 -2.33 0.28; O -0.88 -0.13 -3.26; O -3.04 -0.88 1.28; Ga 0.92 -2.95 1.59; O 1.53 2.93 -1.09", "its_own_atoms'_wavenumbers_cm⁻¹": [273, 184, 152], "formation_energy_eV": {"r²SCAN": 1.12, "HSE06": 1.47, "DD-PBE0": 1.93, "HISS": 2.1, "HSE06, relaxed": 1.49}, "of_which_the_images'_correction_in_r²SCAN_eV": 0.04, "to_add_for_a_free_energy_eV": {"against": "1 bar of Cl₂ and 0.2 bar of O₂"}}, {"charge": "−1", "starting_structures": "43, of which 37 shared their charge with a band, or had no bond to hold it", "it_is": "a chloride ion, with two electrons trapped near it", "its_anions": [{"atom": "Cl", "its_metals_(and_how_many_O_each_has)": "Zn at 2.37 Å (3 O), Zn at 2.42 Å (3 O), Zn at 2.85 Å (4 O)", "Bader_charge_e": -0.68}], "trapped_electrons": {"of_the_highest_filled_level": "Ga with 3 O has 21% (and gains 0.64 e), Zn with 3 O has 17% (and gains 0.33 e)", "closest_of_those_metals": "Ga–Zn at 2.65 Å, against 3.28 in the perfect film"}, "from_the_chosen_site_Å": 1.25, "film's_change": {"furthest_move": "Zn by 1.64 Å", "move_over_0.5_Å": "6 Zn, 2 Ga, 4 O and 1 In", "bonds_broken": "1 In–O, 1 Ga–O and 5 Zn–O", "bonds_made": "1 In–O, 3 Ga–O and 4 Zn–O"}, "atoms_within_3.5_Å_xyz": "Cl 0.00 0.00 0.00; Zn 2.15 0.76 0.64; Zn -1.23 1.74 1.15; Ga 0.89 -2.32 1.08; Ga -0.11 -0.08 -2.71; O 1.91 -0.88 1.86; Zn -2.21 -1.65 -0.72; Zn -0.05 2.36 -1.69; O -1.03 -2.65 0.73; O -1.37 0.64 2.67; Zn 0.23 -0.36 3.06; O -1.14 -1.68 -2.39; O -3.10 -0.51 0.52; O -0.57 3.26 0.16; O 1.26 -3.08 -0.75; O 3.28 0.58 -0.87", "its_own_atoms'_wavenumbers_cm⁻¹": [231, 188, 183], "trapped_electrons'_Kohn–Sham_level_from_the_conduction_edge_eV": {"r²SCAN": 0.22, "HSE06": -0.15, "DD-PBE0": -0.93, "HISS": -0.44, "HSE06, relaxed": -0.47}, "formation_energy_eV": {"r²SCAN": 4.0, "HSE06": 4.13, "DD-PBE0": 3.86, "HISS": 4.55, "HSE06, relaxed": 4.04}, "of_which_the_images'_correction_in_r²SCAN_eV": 0.11, "to_add_for_a_free_energy_eV": {"against": "1 bar of Cl₂ and 0.2 bar of O₂"}}], "between_the_charges'_forms_in_r²SCAN_Å": {"+1 and −1": 1.1}, "levels_from_the_conduction_edge_eV": {"(+1/−1)": {"r²SCAN": 1.44, "HSE06": 1.33, "DD-PBE0": 0.97, "HISS": 1.23, "HSE06, relaxed": 1.28}}, "stablest_of_these_charges_at_the_conduction_edge,_before_any_hop": {"r²SCAN": "+1", "HSE06": "+1", "DD-PBE0": "+1", "HISS": "+1", "HSE06, relaxed": "+1"}, "those_methods_agree_on_it": true, "notes": ["At charge +1, this is the form into which it settled while its hops were searched, 0.29 eV under the first search's lowest in r²SCAN. ", "At charge −1, in r²SCAN and HSE06, the highest filled level lies over the conduction edge or within 0.3 eV of it, so in a larger cell the band may take its electrons.", "In r²SCAN, HSE06, DD-PBE0, HISS and relaxed HSE06 it's a shallow donor here, unless the ion can leave its site behind, and this form at −1 is at most metastable."], "note_on_the_runs": "A run of rough relaxations has up to four, with the time of all and the steps of the longest.", "run_times": ["rough r²SCAN relaxations of a search, in our DFT code, 45 runs (162 atoms): 95 to 4,358 s each on 4 vCPUs (AMD EPYC, Intel Xeon).", "relaxations with a learned potential, and not DFT (162 atoms): 6 s on one shared H100.", "r²SCAN relaxation and single point, in our DFT code, 6 runs (162 atoms): 157 to 741 s each on 8 vCPUs (AMD EPYC, Intel Xeon).", "single points in HSE06, DD-PBE0, HISS, with the search for lower states, in our DFT code, 3 runs (162 atoms): 43 to 62 s each on one H100.", "HSE06 relaxation and single point, in our DFT code, 3 runs (162 atoms): 21 to 25 s each on one H100.", "r²SCAN force constants by finite differences, in our DFT code, 4 runs (162 atoms): 149 to 282 s each on 8 vCPUs (AMD EPYC, Intel Xeon).", "the molecule Cl₂ in each method, with its modes, in our DFT code (2 atoms): 194 s on 8 vCPUs (Intel Xeon).", "the molecule O₂ in each method, in our DFT code (2 atoms): 54 s on one H200.", "rough r²SCAN relaxations of a search, in our DFT code (162 atoms): 50 s on 8 vCPUs (AMD EPYC).", "r²SCAN relaxation and single point, in our DFT code (162 atoms): 19 s on one H200.", "single points in HSE06, DD-PBE0, HISS, with the search for lower states, in our DFT code (162 atoms): 43 s on one H200.", "HSE06 relaxation and single point, in our DFT code (162 atoms): 20 s on one H200.", "single points in r²SCAN, HSE06, DD-PBE0, HISS, with the search for lower states, in our DFT code (162 atoms): 115 s on one H200.", "single points in HSE06, with the search for lower states, in our DFT code (162 atoms): 37 s on one H200."]}